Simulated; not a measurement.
{"formula": "BaGeO3", "space_group": "P2_12_12_1", "property": "surface energy and band edges", "of": {"face": "(1 0 0)", "termination": "Ge, with Ba2O6 at 0.35 Å beneath it as cut"}, "method": {"name": "r²SCAN on a slab, with HSE06 for the band edges that are marked so", "program": "dft", "known_error": "In our tests on ten faces, ionisation energies were on average 0.4 eV off in HSE06 and 0.8 in r²SCAN, and up to 1.1 and 1.7 too low (MgO), and seven faces' affinities 0.3 and 0.4 eV off on average, and up to 0.9 and 1.2; the surface energy is untested."}, "notes": ["The band edges are the crystal's own, and leave out the face's states in the gap.", "The cut breaks 10.8 Ba–O (2.65 to 2.99 Å) and 2.7 Ge–O (1.81 Å) bonds per nm², for the two new faces together.", "The slab is bare and stoichiometric. A learned potential (PET-OMat) chose its cut and starting positions, from which r²SCAN relaxed it, with its middle held. A reconstruction may have been missed.", "The remaining notes are on the crystal's structure and ground state.", "A real form can lie above another if it is made at high pressure or temperature. DFT can also misrank two forms, as r²SCAN puts rutile above anatase, and hcp Co above bcc.", "The gap in r²SCAN is typically 20 to 30% too narrow, by our tests."], "structure": {"cell": {"a": 4.625, "b": 5.733, "c": 12.88}, "sites": [["Ba", "4a", 0.2239, 0.1832, 0.3606], ["Ge", "4a", 0.1745, 0.8072, 0.5761], ["O", "4a", 0.2096, 0.2864, 0.9491], ["O", "4a", 0.2371, 0.1025, 0.5884], ["O", "4a", 0.2446, 0.6154, 0.6757]], "relaxed_in": "r²SCAN", "starting_structure": "a calculated one from the Materials Project", "slab": {"atoms": 100, "thickness_A": 23.1, "surface_cell": {"a": 5.73, "b": 12.88, "gamma": 90.0}}}, "values": {"surface_energy_J_per_m2": 0.84, "ionisation_energy_eV": 6.18, "electron_affinity_eV": 1.8, "ionisation_energy_hse06_eV": 6.96, "electron_affinity_hse06_eV": 1.47, "gap_at_face_eV": 3.38, "filled_surface_states_above_valence_top_eV": 1.0, "tensile_surface_stress_averaged_over_directions_N_per_m": -0.7, "outer_atoms_move_out_from_slab_middle_A": {"Ge": -0.87}}, "ground_state": {"method": "r²SCAN", "program": "dft", "energy_above_hull_meV_per_atom": 15, "magnetic_order": "none"}, "notes_on_the_results": {"notes": ["The remaining notes are on the crystal's structure and ground state.", "The crystal lies 15 meV per atom above another structure of this formula, one from OQMD in space group C2/c."]}, "run_times": {"this_property": ["The learned potential PET-OMat, first guess at the structure, which DFT may not use (20 atoms): 15 s on 4 vCPUs (AMD EPYC).", "The learned potential PET-OMat, screening and relaxations of candidate slabs, 3 runs (at most 128 atoms): from 2.0 min (1 face) to 7.9 min (12 faces) on 16 vCPUs, summing to 12 min.", "r²SCAN relaxation in a fixed cell, 6 runs (cell with vacuum): from 17 s (20 atoms, 12 k-points, 4 steps) to 8.3 min (100 atoms, 6 k-points, 8 steps) on 16 vCPUs (AMD EPYC), summing to 19 min.", "r²SCAN single point, 7 runs: from 30 s (20 atoms, 20 k-points, cell with vacuum) to 4.3 min (60 atoms, 3 k-points, cell with vacuum) on 4 vCPUs (AMD EPYC), summing to 8.6 min.", "r²SCAN single point, 5 runs (cell with vacuum): from 20 s (40 atoms, 20 k-points) to 2.0 min (100 atoms, 8 k-points) on 16 vCPUs (AMD EPYC), summing to 4.7 min.", "r²SCAN single point with band energies, 3 runs (cell with vacuum): from 54 s (40 atoms, 20 k-points, bands at 28 k-points) to 23 min (100 atoms, 8 k-points, bands at 18 k-points) on 16 vCPUs (AMD EPYC), summing to 30 min.", "r²SCAN single point with band energies, 2 runs (20 atoms, bands at 1 k-point): 12 s (18 k-points) and 42 s (30 k-points) on 4 vCPUs (AMD EPYC).", "HSE06 single point with band energies (20 atoms, 18 k-points, bands at 2 k-points): 81 s on 16 vCPUs (Intel Xeon).", "HSE06 single point, 3 runs (cell with vacuum): from 67 s (20 atoms, 9 k-points) to 16 min (60 atoms, 3 k-points) on 16 vCPUs (AMD EPYC), summing to 23 min.", "Together these used 25 vCPU-hours.", "These runs were for 3 cuts of its faces together."]}}